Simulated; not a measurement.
{"material": "amorphous Zr₄₈Si₂₆Hf₁₇La₉ oxide", "nominal_atomic_percent": {"Hf": 5.75, "La": 3.05, "O": 66.16, "Si": 8.8, "Zr": 16.24}, "how_its_cells_were_made": "The learned potential PET-MAD-S 1.6 cooled 6 melts of about 100 atoms (starting temperature 3900 to 4300 K) at 86 to 95 K/ps, with its pressure corrected to DFT's, to 45% of their starting temperature, and then to 300 K in a few ps. VASP, in r²SCAN+rVV10 without spin, then relaxed each glass's atoms and volume at 0 K. Springs kept the hot anions from pairing. So fast a quench leaves more disorder than a real glass has, and the composition may really crystallise or unmix.", "cell": "Number 2 of 6. One cell's values scatter about the glass's.", "atoms_in_the_cell": {"Hf": 5, "La": 4, "O": 66, "Si": 9, "Zr": 16}, "structure": {"method": "A learned potential's quench, last relaxed in r²SCAN+rVV10 by our DFT code.", "cubic_cell_side_angstrom": 10.975, "positions_angstrom": {"Hf": [[4.22, 2.47, 1.52], [6.07, 5.01, 0.8], [9.75, 0.14, 10.29], [6.19, 7.88, 10.08], [7.79, 6.88, 2.86]], "La": [[9.54, 7.43, 10.84], [0.67, 2.88, 1.21], [10.51, 4.69, 4.36], [8.2, 7.28, 6.89]], "O": [[8.37, 10.11, 0.6], [6.85, 8.67, 3.21], [8.93, 7.99, 4.45], [4.29, 9.34, 3.06], [3.98, 4.33, 0.55], [8.0, 1.72, 1.09], [7.8, 0.67, 6.1], [3.23, 7.15, 2.98], [7.98, 7.75, 9.13], [4.93, 0.8, 10.38], [3.94, 0.96, 2.94], [9.77, 7.21, 2.28], [9.97, 3.07, 2.85], [2.42, 7.25, 10.96], [8.22, 0.41, 3.14], [7.75, 1.08, 9.74], [8.0, 4.33, 1.07], [1.36, 4.53, 9.98], [0.16, 6.78, 9.11], [6.89, 2.73, 4.49], [3.0, 3.24, 2.85], [1.06, 1.19, 6.13], [9.75, 4.93, 10.27], [4.72, 10.54, 6.94], [10.63, 4.53, 7.82], [1.77, 9.52, 2.28], [5.6, 3.4, 6.39], [2.73, 1.58, 0.37], [8.63, 5.09, 6.19], [5.91, 3.32, 2.06], [6.04, 0.08, 1.8], [8.13, 3.64, 8.31], [2.78, 0.94, 8.76], [2.77, 6.89, 8.43], [1.63, 3.7, 4.91], [1.85, 9.37, 7.59], [5.85, 1.73, 8.12], [4.62, 5.41, 4.81], [5.88, 10.93, 4.46], [6.88, 9.12, 6.4], [0.12, 0.3, 0.87], [3.77, 1.58, 5.72], [2.34, 6.35, 5.53], [5.18, 8.01, 8.13], [0.53, 7.67, 4.28], [10.34, 9.72, 2.9], [4.19, 8.08, 5.57], [10.15, 2.18, 10.43], [3.93, 4.64, 8.27], [2.39, 10.33, 4.96], [6.17, 5.71, 7.15], [6.3, 10.07, 8.91], [5.06, 8.71, 0.47], [7.34, 6.94, 0.68], [9.75, 10.09, 5.52], [5.82, 6.12, 2.5], [6.84, 6.76, 4.85], [6.33, 3.58, 10.21], [5.28, 6.11, 10.13], [0.97, 1.02, 3.08], [1.06, 5.09, 2.66], [10.82, 9.27, 10.07], [2.8, 9.95, 10.52], [8.09, 4.94, 3.61], [9.68, 2.8, 6.14], [10.07, 0.25, 8.35]], "Si": [[5.06, 10.78, 3.09], [0.04, 5.15, 9.27], [0.58, 10.64, 2.28], [7.67, 0.19, 1.62], [6.24, 0.71, 9.33], [3.27, 0.54, 10.21], [5.7, 9.41, 7.48], [10.24, 8.23, 3.5], [9.25, 3.94, 7.18]], "Zr": [[2.29, 1.8, 4.43], [5.89, 1.45, 5.98], [8.4, 3.16, 10.41], [2.68, 5.12, 3.8], [10.01, 0.78, 6.51], [3.94, 6.42, 6.85], [7.91, 10.07, 4.71], [5.2, 7.54, 3.87], [3.17, 5.51, 9.98], [6.54, 4.74, 5.16], [1.55, 8.45, 9.27], [2.65, 0.12, 6.92], [5.82, 3.99, 8.28], [2.38, 8.46, 4.5], [3.27, 8.59, 1.21], [7.95, 2.95, 2.78]]}}, "density": {"method": "The volume that VASP's r²SCAN+rVV10 gave after the learned potential's quench.", "known_error": "It was 4% from the measured density (root mean square) in 45 oxide glasses and dense films.", "g_per_cm3": 5.3}, "thermal_conductivity": {"method": "Calculated by the harmonic theory of Allen and Feldman, in r²SCAN+rVV10 without spin, by our plane-wave PAW DFT code. That relaxed the cell's atoms again at its volume, to 0.003 eV/Å, and found its force constants by perturbation theory, at 500 eV and Γ. They were interpolated to 4×4×4 wavevectors, with the long-ranged forces of the Born charges. A mode's diffusivity sums its couplings to the others by the heat flux, and we gave that sum's delta function a Gaussian's standard deviation of 1.2 meV, which is four spacings of the lower half of the modes. The modes have Bose–Einstein statistics, and the structure is frozen at every temperature. Anharmonicity, the long free paths of sound waves, any electrons' heat and a film's interfaces are left out.", "known_error": "It usually reads low, and it failed its check on films. For about 55 bulk oxide glasses at room temperature, it gave a median 0.8 of the measured value, and 0.65 to 1.1 for eight in ten. About a quarter of those were measured as diffusivities, which we multiplied by our own heat capacities. For 19 oxide and nitride films the median was 0.8 too, but that range was 0.5 to 1.6, and it predicted the changes between one laboratory's films no better than assuming none. In–Zn and In–Ga–Zn oxides read 0.45 to 0.75, and no oxide of Hf or Zr could be checked. Other temperatures are nearly unchecked, and the cold values can be much lower still, as Si₃N₄'s was at 100 K.", "at_300_k_w_per_m_k": 0.778, "along_x_y_and_z_at_300_k_w_per_m_k": [0.802, 0.743, 0.788], "by_temperature_w_per_m_k": {"100 K": 0.386, "150 K": 0.537, "200 K": 0.645, "250 K": 0.722, "300 K": 0.778, "400 K": 0.848, "500 K": 0.888, "600 K": 0.913}}, "dielectric_response": {"method": "Perturbation theory in r²SCAN+rVV10 by our DFT code, on a shifted 2×2×2 mesh, with the ions' part from the harmonic modes at Γ. One soft mode can dominate that part in a cell.", "known_error": "These weren't themselves checked against measurements. In 356 oxide cells both constants were a median 2% above those of a method in VASP, whose static constant erred by about 25% against measured oxides. That one was 1.6 to 1.8 times too high for five of nine films with much La or Zr, and only 0.4 to 0.6 of the four highest measured constants, those of Nb₂O₅, SrTa₂O₆, LaLuO₃ and a bismuth borate.", "electronic_dielectric_constant": 3.85, "static_dielectric_constant": 16.6, "mean_born_charges_e": {"Hf": 4.85, "La": 4.17, "O": -2.3, "Si": 3.53, "Zr": 4.95}}, "run_times": ["r²SCAN+rVV10 relaxation, perturbation theory with a field and Allen–Feldman sums in our DFT code (100 atoms): 754 s on 16 vCPUs (AMD EPYC)."]}